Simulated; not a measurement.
{"formula": "BaRu2O6", "space_group": "Pbam", "property": "Mössbauer parameters", "of": {"nucleus": "99Ru"}, "method": {"name": "r²SCAN", "program": "dft", "known_error": "In our tests its isomer shifts missed 11 measured ones by 0.06 mm/s on average, of a range of 1.9."}, "notes": ["The parameters are for atoms at rest. Velocities are for the γ ray of 89.4 keV. The coupling is eQVzz, for the excited level's tabulated quadrupole moment Q of +231 mb (Stone, IAEA, INDC(NDS)-0833, 2021).", "The hyperfine field rests on the calculated magnetic order, leaves out its orbital and dipolar parts, which can be as large, and isn't given as a value. In our tests on two oxides, with parallel spins, it was 0.9 and 2.9 times the measured one.", "The isomer shift is against Ru metal, from the density at the nucleus by a straight line that is fitted to the measured shifts of 11 sites. Four of those are complex ions, which we calculated in salts of our own choice. We haven't compared this nucleus's calculated couplings with measured ones.", "The gradients are those of the magnetic state, whose order, uneven filling of the orbitals or slight distortion can give a site a gradient or an asymmetry that the structure's symmetry forbids.", "The gradient at Ru depends on how its open d shell is filled, which spin–orbit coupling, left out here, can change. In our tests on four salts of Fe with nearly degenerate d orbitals, the splittings were mostly 1.6 to 3 times too large.", "The remaining notes are on the crystal's structure and ground state.", "r²SCAN can choose the wrong magnetic order, or give one to a crystal that really has none."], "caution": "The crystal's structure or ground state is in some doubt; see the notes after the results.", "values": {"sites": {"Ru": {"isomer_shift_mm_per_s": 0.02, "quadrupole_coupling_mm_per_s": 0.19, "Vzz_1e21_V_per_m2": 2.51, "asymmetry": 0.74, "Vzz_axis": "at 89° to its shortest bond (to O)", "contact_hyperfine_field_T": null}}}, "structure": {"cell": {"a": 6.037, "b": 10.097, "c": 3.815}, "sites": [["Ba", "2a", 0, 0, 0], ["Ru", "4h", 0.0758, 0.3549, 0.5], ["O", "4g", 0.0846, 0.3519, 0], ["O", "4h", 0.1177, 0.7973, 0.5], ["O", "4h", 0.1935, 0.5357, 0.5]], "relaxed_in": "r²SCAN", "starting_structure": "a calculated one from the Open Quantum Materials Database"}, "ground_state": {"method": "r²SCAN", "program": "dft", "energy_above_hull_meV_per_atom": 62, "magnetic_order": "antiferromagnetic"}, "notes_on_the_results": {"notes": ["At Ru the calculation gives a contact hyperfine field of size 40.8 T.", "By Löwdin's projections, Ru's d orbitals hold 6.00 electrons, and dxy + dx²−y² − (dxz + dyz)/2 − dz² is −0.06, with z along the axis of Vzz. These counts move charge from anions to cations, so they compare only between sites with like neighbours, and to about 0.03 electron. A positive imbalance makes Vzz more positive, but uneven p orbitals, which aren't counted, often outweigh it.", "The remaining notes are on the crystal's structure and ground state.", "The crystal lies 62 meV per atom above another structure of this formula, one built by analogy with a form of SrRu₂O₆, in space group P-31m.", "Without a U, the gap in r²SCAN of a compound with moments on an open d shell can be several times too narrow.", "The ground state leaves out spin–orbit coupling, which is strong on Ru, and can change or remove the moments, and with them the order and any gap."]}, "run_times": {"this_property": ["r²SCAN single point with electric field gradients (36 atoms, 80 k-points, spin-polarised): 74 s on 16 vCPUs (AMD EPYC).", "r²SCAN single point (36 atoms, 80 k-points, spin-polarised): 75 s on 16 vCPUs (AMD EPYC).", "Together these used 40 vCPU-minutes."]}}